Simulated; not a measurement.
{"formula": "SrGd0.75Y1.25O4", "space_group": "Pnma", "property": "random alloy", "of": {"alloy": "Sr(Gd1-xYx)2O4", "x": 0.625}, "method": {"name": "r²SCAN on a special quasirandom cell of 56 atoms, at 0 K and without the entropy of mixing; the gap is HSE06's without spin–orbit coupling, from that cell's highest filled level to its lowest empty one", "program": "The DFT code, and icet 4.0 for the arrangement", "known_error": "In our tests on crystals other than halides to which it gave 4 to 6 eV, HSE06 missed 14 measured band gaps by 0.4 eV on average, nearly always too narrow, and 28 edges of absorption by as much, either way."}, "notes": ["The gap is that of one small arrangement, whose outermost levels may lie on a few atoms, so it can differ in a larger cell.", "r²SCAN can choose the wrong magnetic order for an end member, or give one to a crystal that really has none.", "In so small a cell the nearest of the shared sites are filled in an ordered way, and not at random.", "The distances are means over each shared site's 6 nearest atoms.", "Gd is spread evenly over 2 kinds of site, though real atoms may prefer one."], "values": {"band_gap_eV": 5.19, "mixing_energy_meV_per_atom": 1.1, "interaction_parameter_eV_per_shared_site": 0.017, "formation_energy_eV_per_atom": -3.581, "net_spin_moment_μB_per_atom": 0.0, "mean_sizes_of_spin_moments_in_atomic_spheres_μB": {"Gd": 6.84}, "density_g_per_cm3": 6.09, "volume_Å3_per_atom": 14.82, "volume_above_vegards_law_percent": 0.0, "mean_nearest_neighbour_distances_Å": {"Gd–O": 2.32, "Y–O": 2.29}}, "structure": {"cell": {"a": 10.1, "b": 3.432, "c": 11.97}, "sites": [["Sr", "4c", 0.2521, 0.25, 0.1492], [{"Gd": 0.375, "Y": 0.625}, "4c", 0.4213, 0.25, 0.3881], [{"Gd": 0.375, "Y": 0.625}, "4c", 0.4237, 0.25, 0.8888], ["O", "4c", 0.013, 0.25, 0.2839], ["O", "4c", 0.1272, 0.25, 0.5195], ["O", "4c", 0.2123, 0.25, 0.8231], ["O", "4c", 0.4256, 0.25, 0.578]], "relaxed_in": "r²SCAN", "starting_structure": "one between the relaxed SrGd2O4 and SrY2O4, both begun in the structure of SrGd2O4, which is a measured one from the Crystallography Open Database"}, "ground_state": {"method": "r²SCAN", "program": "dft", "energy_above_hull_meV_per_atom": 1}, "notes_on_the_results": {"notes": ["The cell's spins were started in the antiferromagnetic order that was found for SrGd2O4. No other start was tried, so a lower state may exist, and a real alloy's spins may be disordered. The mixing energy is taken from each end member's own lowest state, which for SrY2O4 has no moments.", "The structure is the supercell's average, in SrGd2O4's symmetry, and the atoms lie up to 0.05 Å from its sites. A learned potential took the relaxation's first steps, and DFT finished it.", "The formation energy is relative to fcc Sr (ferromagnetic in r²SCAN, unlike the real metal; the moments lower that metal by about 8 meV per Sr atom), hcp Y (ferromagnetic in r²SCAN, unlike the real metal; the moments lower that metal by about 40 meV per Y atom), ferromagnetic hcp Gd and O₂ molecules."]}, "run_times": {"this_property": ["The learned potential PET-OMat, first guess at the structure, which DFT may not use (28 atoms): 11 s on 4 vCPUs (AMD EPYC).", "r²SCAN single point, 14 runs (28 atoms, spin-polarised): from 27 s (24 k-points, light settings) to 2.5 min (108 k-points) on 4 vCPUs, summing to 11 min.", "r²SCAN single point, 44 runs (spin-polarised): from 8 s (28 atoms, 24 k-points, light settings) to 61 s (28 atoms, 108 k-points) on 16 vCPUs (AMD EPYC), summing to 11 min.", "r²SCAN relaxation, 2 runs (28 atoms, spin-polarised): 60 s (24 k-points, 5 steps) and 76 s (20 k-points, 6 steps) on 4 vCPUs (Intel Xeon 6975P-C).", "r²SCAN single point with band energies (28 atoms, 108 k-points, bands at 52 k-points, spin-polarised): 5.4 min on 4 vCPUs (Intel Xeon 6975P-C).", "r²SCAN single point with band energies (28 atoms, 108 k-points, bands at 4 k-points, spin-polarised): 36 s on 16 vCPUs (AMD EPYC).", "The learned potential PET-MAD, first guess at the structure, which DFT may not use (28 atoms): 17 s on 4 vCPUs (AMD EPYC).", "r²SCAN single point (28 atoms, 24 k-points, spin-polarised): 30 s on 4 vCPUs (AMD EPYC).", "r²SCAN single point, 2 runs: 12 s (28 atoms, 96 k-points) and 2.2 min (56 atoms, 54 k-points, spin-polarised) on 16 vCPUs (AMD EPYC).", "r²SCAN relaxation, 2 runs: 12 s (28 atoms, 24 k-points, 5 steps) and 69 s (56 atoms, 16 k-points, spin-polarised, 4 steps) on 16 vCPUs (AMD EPYC).", "r²SCAN single point with band energies, 3 runs: from 12 s (28 atoms, 24 k-points, bands at 66 k-points) to 5.2 min (56 atoms, 54 k-points, bands at 85 k-points, spin-polarised) on 16 vCPUs (AMD EPYC), summing to 8.0 min.", "r²SCAN single point with band energies (28 atoms, 24 k-points, bands at 4 k-points): 20 s on 4 vCPUs (AMD EPYC).", "The learned potential PET-OMat, relaxations of the shaken end members, with the choice of their supercell (56 atoms): 38 s on 4 vCPUs (AMD EPYC).", "icet and the learned potential PET-OMat, search for a special quasirandom structure, and its relaxation to start DFT from (56 atoms): 37 s on 4 vCPUs (AMD EPYC).", "HSE06 single point (56 atoms, 6 k-points, spin-polarised): 40 s on 32 vCPUs (AMD EPYC).", "Together these used 8.1 vCPU-hours.", "Its runs, timed or not, include those on its pure end members."]}}